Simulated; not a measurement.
{"formula": "ZrTiRh2Sb2", "space_group": "Pm", "property": "band gap", "method": {"name": "HSE06, without phonons or spin–orbit coupling, but for the values that name the coupling", "program": "dft", "known_error": "In our tests on 13 compounds of Ru, Rh or Os without moments, to which it gave under 2.3 eV, HSE06's gap was always wider than the measured one, by 0.35 eV on average."}, "notes": ["The change that spin–orbit coupling makes to the gap is from HSE06 made self-consistent with it.", "Coordinates of k are in the reciprocal axes of the conventional cell."], "structure": {"cell": {"a": 8.773, "b": 4.389, "c": 13.158, "beta": 109.46}, "sites": [["Zr", "1a", 0, 0, 0], ["Zr", "1a", 0.2509, 0, 0.4986], ["Zr", "1a", 0.5016, 0, 0.0001], ["Zr", "1b", 0.1245, 0.5, 0.7484], ["Ti", "1a", 0.7478, 0, 0.4965], ["Ti", "1b", 0.3767, 0.5, 0.2501], ["Ti", "1b", 0.6246, 0.5, 0.7463], ["Ti", "1b", 0.8748, 0.5, 0.2502], ["Rh", "1a", 0.1868, 0, 0.8744], ["Rh", "1a", 0.4409, 0, 0.3716], ["Rh", "1a", 0.687, 0, 0.8698], ["Rh", "1a", 0.9325, 0, 0.3728], ["Rh", "1b", 0.0641, 0.5, 0.13], ["Rh", "1b", 0.3191, 0.5, 0.6247], ["Rh", "1b", 0.567, 0.5, 0.1293], ["Rh", "1b", 0.8062, 0.5, 0.6197], ["Sb", "1a", 0.1258, 0, 0.2513], ["Sb", "1a", 0.3787, 0, 0.7489], ["Sb", "1a", 0.6266, 0, 0.2507], ["Sb", "1a", 0.8691, 0, 0.744], ["Sb", "1b", 0.2523, 0.5, 0.0038], ["Sb", "1b", 0.502, 0.5, 0.4955], ["Sb", "1b", 0.7505, 0.5, 0.9988], ["Sb", "1b", 0.9952, 0.5, 0.4967]], "relaxed_in": "r²SCAN", "starting_structure": "a calculated one from the Open Quantum Materials Database"}, "values": {"band_gap_eV": 1.49, "gap_type": "direct", "valence_top_at": "Γ", "conduction_bottom_at": "Γ", "least_direct_gap_eV": 1.49, "band_gap_with_spin_orbit_eV": 1.45, "least_direct_gap_with_spin_orbit_eV": 1.45}, "ground_state": {"method": "r²SCAN", "program": "dft", "energy_above_hull_meV_per_atom": 12, "band_gap_eV": 1.06, "band_gap_with_spin_orbit_eV": 1.02, "magnetic_order": "none"}, "notes_on_the_results": {"notes": ["The conduction bands are as low at the zone-boundary point k = (0, 0.5, 0.5), to within 0.01 eV."]}, "run_times": {"this_property": ["HSE06 single point with band energies (24 atoms, 36 k-points, bands at 6 k-points): 55 s on 32 vCPUs (AMD EPYC).", "HSE06 single point with band energies (24 atoms, 12 k-points, bands at 1 k-point): 30 s on 16 vCPUs (AMD EPYC).", "HSE06+SOC single point with band energies (24 atoms, 12 k-points, bands at 1 k-point): 3.1 min on 32 vCPUs (AMD EPYC).", "Together these used 2.3 vCPU-hours."]}}